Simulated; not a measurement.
{"formula": "Zr4C2As", "space_group": "Cmcm", "property": "electric field gradients and quadrupole couplings", "method": {"name": "r²SCAN", "program": "dft", "known_error": "In our tests on 74 crystals, 83 quadrupole couplings of various elements lay typically 10% from the measured ones, and within 25% four times in five, though small ones can be far off."}, "notes": ["The gradients are for atoms at rest. Vzz is the tensor's principal value of largest size. A coupling is the size of eQVzz/h, for the isotope's tabulated quadrupole moment Q (Stone, IAEA, INDC(NDS)-0833, 2021). A site's number counts its element's sites in the structure's order."], "caution": "Some of these results are doubtful; see the notes after them.", "structure": {"cell": {"a": 3.475, "b": 11.195, "c": 11.707}, "sites": [["Zr", "4a", 0, 0, 0], ["Zr", "4c", 0, 0.4277, 0.25], ["Zr", "8f", 0, 0.2644, 0.6074], ["C", "8f", 0, 0.3641, 0.0628], ["As", "4c", 0, 0.1079, 0.25]], "relaxed_in": "r²SCAN", "starting_structure": "a calculated one from the Alexandria database"}, "values": {"sites": {"Zr1": {"Vzz_1e21_V_per_m2": 17.5, "asymmetry": 0.05, "isotope": "91Zr", "quadrupole_coupling_size_MHz": 74.5, "highest_NQR_line_MHz": 22.3}, "Zr2": {"Vzz_1e21_V_per_m2": 10.3, "asymmetry": 0.94, "isotope": "91Zr", "quadrupole_coupling_size_MHz": 43.7, "highest_NQR_line_MHz": 11.7}, "Zr3": {"Vzz_1e21_V_per_m2": -5.68, "asymmetry": 0.58, "isotope": "91Zr", "quadrupole_coupling_size_MHz": 24.2, "highest_NQR_line_MHz": 6.86}, "C": {"Vzz_1e21_V_per_m2": -0.62, "asymmetry": 0.3}, "As": {"Vzz_1e21_V_per_m2": -8.15, "asymmetry": 0.71, "Vzz_axis": "along a", "isotope": "75As", "quadrupole_coupling_size_MHz": 61.3, "highest_NQR_line_MHz": 33.1}}}, "ground_state": {"method": "r²SCAN", "program": "dft", "energy_above_hull_meV_per_atom": 42, "magnetic_order": "none"}, "notes_on_the_results": {"notes": ["By Löwdin's projections, As's p orbital along the axis of Vzz holds 1.33 electrons, and the two across it 1.29 each on average. These counts move charge from anions to cations, so they compare only between sites with like neighbours, and to about 0.03 electron. In our tests an imbalance of under 0.2 electron followed the gradient poorly.", "At Zr1, Zr2, Zr3 and C, a coarser mesh of k-points may change the gradient by up to a quarter, or by 0.04 × 10²¹ V/m² where it is small.", "Where the asymmetry is near 1, Vzz's sign and axis say little."]}, "run_times": {"this_property": ["r²SCAN single point with electric field gradients, 2 runs (14 atoms): 12 s (450 k-points) and 19 s (900 k-points) on 16 vCPUs (AMD EPYC).", "r²SCAN single point (14 atoms, 450 k-points): 17 s on 16 vCPUs (AMD EPYC).", "Together these used 13 vCPU-minutes."]}}